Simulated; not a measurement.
{"property": "hyperfine couplings of a paramagnetic defect, as ESR and ENDOR would see them", "host": "α-Al₂O₃", "formula": "Al2O3", "defect": "As on a site of Al", "symbol": "As_Al", "charge": 1, "spin_S": "1/2", "method": "Every coupling is calculated by DFT, and not measured, in the plane-wave PAW program VASP 6.6.1 (a patched build), with the tensors as in Szász, Hornos, Marsman and Gali (Phys. Rev. B 88, 075202). Each is under its method's name: the screened hybrid HSE06; DD-PBE0, an unscreened hybrid with a share of 1/ε∞ = 0.322 of exact exchange (with ε∞ from r²SCAN in our DFT code); the meta-GGA r²SCAN; or the GGA PBEsol. With less exact exchange a trapped carrier tends to spread further. The cell has 190 sites, on r²SCAN's lattice from our DFT code, with the Γ point alone, a cutoff of 400 eV and the PAW files Al_GW, As_GW and O. The starting structure and the spin came from an earlier search over sites, shapes and spins, in r²SCAN and HSE06 in our DFT code. HSE06 relaxed it at that spin, aiming at forces under 0.05 eV/Å. Each method was then made self-consistent at that one structure and spin, from HSE06's orbitals. The contact term includes VASP's perturbative term for the core's polarisation at O, which VASP finds with a GGA's potential in every method. It leaves out the frozen core's polarisation at Al and As. The calculation is scalar-relativistic, with no spin–orbit coupling, and so has no g shift and no orbital term. It has no vibrations either. Nuclear spins, moments and abundances are from EasySpin's table, after Stone (IAEA INDC(NDS)-0658 and 0650).", "lab_check": "For nuclei other than transition-metal guests' own, the method passed its check against 73 measured couplings of 45 centres: HSE06's median error in a coupling's size was 7%, with 65 within 30%. DD-PBE0's was 7%, r²SCAN's 10% and PBEsol's 19%. HSE06's median error in 16 measured quadrupole couplings' sizes was 8%, and 58 of 71 centres had the point group of their source's model. Signs weren't checked, and many of the measured values were read from abstracts or from others' tables. Another 8 measured centres have no finished calculation.", "known_error": "In tests in HSE06 on a few centres, the largest coupling of the atom with the most spin changed by up to 7% in a cell twice as large (5 centres, in SiC, AlN, Si₃N₄ and HfO₂), by up to 3% with a higher cutoff and finer grids (9 centres), and by under 1% when relaxed further (10). In the first two of those tests, weaker couplings changed by up to 11% and 6%. All of those were at the Γ point. For five more centres in smaller cells of InGaZnO₄, In₂O₃ and ZnO, three of them at a mean-value point, the higher cutoff and finer grids changed none by over 4%. In narrower gaps the spin reaches further, and the errors are larger: for Se⁺ in Si, in PBEsol, 512 sites on a mesh changed the nearest Si's coupling by about 20%, and a weaker one by over a factor of two. Each PAW file was tested on a few small radicals or free ions, against all-electron X2C in PySCF in the same functional, with the coupling's operator by our own code. Each isotope below has VASP's error in a for the worst test with s-like spin, and for the worst with pure p or d spin, whose a comes from polarisation alone, where there was such a test. Those errors are percentages of the all-electron HSE06 value, and a positive one lies on the side away from zero. With p or d spin, much of r²SCAN's and PBEsol's difference from HSE06 in a is this error in the core's treatment, so b and the atoms' spins compare the functionals more fairly. The field gradients weren't tested in that way. Quadrupole couplings of B, Zn, Ga, Ge and In may be somewhat off. Searching 47 defects again, with three times the random moves, found a state that was over 0.1 eV lower at 5 of their 154 stable charges (3%), all in oxides.", "definitions": "Couplings are for H = S·A·I, with the state's whole spin S, and include the sign of the isotope's magnetic moment. The isotropic part a is the contact term. The axial part b is half of the dipolar principal value of largest size, so an axial tensor has a + 2b along its axis and a − b across it. At g = 2, 28.0 MHz splits a line by 1 mT. Vzz is the electric field gradient's principal value of largest size, and η is |Vxx − Vyy|/|Vzz|. In the methods other than HSE06, b and Vzz are from the principal values whose axes lie nearest to HSE06's. An atom's spin is the net spin, in electrons, of all the space that is nearer to it than to any other atom, so a vacancy's is shared among its neighbours. The parts by angular momentum are those within its PAW sphere, which misses much of a diffuse orbital and can take in some of a neighbour's. Places are in Å from the defect's middle. They and the axes are in the Cartesian frame of the primitive cell below. A small v is a vacancy.", "notes": ["In the search this charge was never the lowest, at any Fermi level in the gap, so it would be seen only out of equilibrium, as after light or irradiation.", "The quadrupole coupling of Al may be somewhat too small, through its PAW file."], "structure_in_HSE06": {"in_words": "One As lies on a 6-fold site of Al, with 6 O at 1.93 to 2.00 Å.", "atoms_as_element_x_y_z_spin": ["As 0.00 0.00 0.00 0.28", "O 0.78 1.55 0.84 0.14", "O 0.95 -1.46 0.84 0.14", "O -1.74 -0.10 0.84 0.14", "O 1.47 -0.03 -1.35 0.08", "O -0.71 1.29 -1.35 0.08", "O -0.76 -1.26 -1.35 0.08"]}, "spin_on_all_atoms_by_element": {"HSE06": {"Al": 0.01, "As": 0.28, "O": 0.7}, "DD-PBE0": {"Al": 0.01, "As": 0.28, "O": 0.71}, "r²SCAN": {"Al": 0.01, "As": 0.29, "O": 0.7}, "PBEsol": {"Al": 0.02, "As": 0.28, "O": 0.7}}, "isotopes": {"⁷⁵As": {"I": "3/2", "γ/2π_MHz/T": 7.315, "Q_barn": 0.314, "natural_abundance_percent": 100.0, "tests_on_radicals": {"with s-like spin": {"all_electron_a_in_HSE06_MHz": 1127, "VASP's_error_percent": {"HSE06": 2, "r²SCAN": -3, "PBEsol": 3}}, "with pure p spin": {"all_electron_a_in_HSE06_MHz": -25.0, "VASP's_error_percent": {"HSE06": 43, "r²SCAN": 218, "PBEsol": -30}}, "VASP's_error_in_b_in_HSE06_percent": 1}}, "¹⁷O": {"I": "5/2", "γ/2π_MHz/T": -5.774, "Q_barn": -0.0256, "natural_abundance_percent": 0.038, "tests_on_radicals": {"with s-like spin": {"all_electron_a_in_HSE06_MHz": -275, "VASP's_error_percent": {"HSE06": 3, "r²SCAN": 15, "PBEsol": 6}}, "with pure p spin": {"all_electron_a_in_HSE06_MHz": -58.8, "VASP's_error_percent": {"HSE06": 5, "r²SCAN": 69, "PBEsol": 19}}, "VASP's_error_in_b_in_HSE06_percent": 2}}, "²⁷Al": {"I": "5/2", "γ/2π_MHz/T": 11.103, "Q_barn": 0.1466, "natural_abundance_percent": 100.0, "tests_on_radicals": {"with s-like spin": {"all_electron_a_in_HSE06_MHz": 640, "VASP's_error_percent": {"HSE06": -1, "r²SCAN": -5, "PBEsol": 0}}, "with pure p spin": {"all_electron_a_in_HSE06_MHz": -118, "VASP's_error_percent": {"HSE06": 4, "r²SCAN": 11, "PBEsol": -4}}, "VASP's_error_in_b_in_HSE06_percent": 0}}}, "about_the_shells": "No symmetry was imposed on the runs. The approximate point group has those of the crystal's operations that keep the nearby atoms within 0.07 Å (0.2 Å in a flexible network, if its bonds match), and the main spins and their couplings within 15%, in HSE06 or on a mesh if one was run. Spins and tensors are averaged over it, since the supercell and its k-point often have less symmetry than the defect. Where they split like nuclei by more than that, the group found is too low. A shell is the nuclei of one element that lie about as far from the defect's middle and whose principal values match within about 5% of the largest, by symmetry or by chance. Its values are their mean, and its place, neighbours and axis are those of one of them. Only the defect's own atoms, those with the most spin and the most strongly coupled are given, and none that lies nearly as close to the defect's image in the next cell. The values are for one frozen structure, whose spin can be gathered on fewer atoms than ESR finds. A real centre that hops or tunnels between like distortions shows their average, and one on another of the host's sites may differ.", "approximate_point_group": "C3", "shells": [{"nucleus": "⁷⁵As", "count": 1, "role": "the defect's own and the one with the most spin in HSE06", "place_Å": "0.00 0.00 0.00", "neighbours": "6 O at 1.93 to 2.00 Å", "spin_on_each_atom": {"HSE06": 0.282, "DD-PBE0": 0.281, "r²SCAN": 0.286, "PBEsol": 0.276}, "spin_in_its_sphere_in_HSE06": {"s": 0.329, "p": -0.02, "d": -0.005}, "isotropic_a_MHz": {"HSE06": 8401, "DD-PBE0": 8646, "r²SCAN": 8022, "PBEsol": 7477}, "axial_b_MHz": {"HSE06": 2.82, "DD-PBE0": 3.2, "r²SCAN": 3.35, "PBEsol": 1.45}, "principal_values_in_HSE06_MHz": [8406, 8398, 8398], "quadrupole_coupling_eQVzz/h_MHz": {"HSE06": 8.28, "DD-PBE0": 8.84, "r²SCAN": 5.76, "PBEsol": 6.63}, "η_in_HSE06": 0.0}, {"nucleus": "¹⁷O", "count": 3, "place_Å": "0.95 -1.46 0.84", "from_the_nearest_atom_with_the_most_spin_Å": 1.93, "neighbours": "3 Al at 1.87 to 1.99 Å and 1 As at 1.93 Å", "spin_on_each_atom": {"HSE06": 0.138, "DD-PBE0": 0.141, "r²SCAN": 0.137, "PBEsol": 0.131}, "spin_in_its_sphere_in_HSE06": {"s": 0.012, "p": 0.116}, "isotropic_a_MHz": {"HSE06": -105, "DD-PBE0": -109, "r²SCAN": -110, "PBEsol": -89.5}, "core's_part_of_a_in_HSE06_MHz": 18.8, "axial_b_MHz": {"HSE06": -24.4, "DD-PBE0": -25.1, "r²SCAN": -24.2, "PBEsol": -22.0}, "principal_values_in_HSE06_MHz": [-153, -80.2, -80.0], "axis_of_b_in_HSE06": "-0.55 0.80 -0.26", "quadrupole_coupling_eQVzz/h_MHz": {"HSE06": -4.34, "DD-PBE0": -4.38, "r²SCAN": -4.3, "PBEsol": -4.04}, "η_in_HSE06": 0.71}, {"nucleus": "¹⁷O", "count": 3, "place_Å": "-0.71 1.29 -1.35", "from_the_nearest_atom_with_the_most_spin_Å": 2.0, "neighbours": "3 Al at 1.89 to 2.02 Å and 1 As at 2.00 Å", "spin_on_each_atom": {"HSE06": 0.08, "DD-PBE0": 0.08, "r²SCAN": 0.079, "PBEsol": 0.082}, "spin_in_its_sphere_in_HSE06": {"s": 0.005, "p": 0.066}, "isotropic_a_MHz": {"HSE06": -44.5, "DD-PBE0": -46.0, "r²SCAN": -48.0, "PBEsol": -39.3}, "core's_part_of_a_in_HSE06_MHz": 11.0, "axial_b_MHz": {"HSE06": -14.2, "DD-PBE0": -14.3, "r²SCAN": -14.0, "PBEsol": -13.6}, "principal_values_in_HSE06_MHz": [-72.8, -30.3, -30.2], "axis_of_b_in_HSE06": "0.18 -0.63 0.76", "quadrupole_coupling_eQVzz/h_MHz": {"HSE06": 3.18, "DD-PBE0": 3.2, "r²SCAN": 3.1, "PBEsol": 2.96}, "η_in_HSE06": 0.99}, {"nucleus": "¹⁷O", "count": 3, "place_Å": "3.12 -2.65 0.83", "from_the_nearest_atom_with_the_most_spin_Å": 4.17, "neighbours": "4 Al at 1.86 to 1.98 Å", "spin_on_each_atom": {"HSE06": 0.006, "DD-PBE0": 0.006, "r²SCAN": 0.007, "PBEsol": 0.008}, "spin_in_its_sphere_in_HSE06": {"s": 0.001, "p": 0.005}, "isotropic_a_MHz": {"HSE06": -4.44, "DD-PBE0": -4.39, "r²SCAN": -4.98, "PBEsol": -4.72}, "core's_part_of_a_in_HSE06_MHz": 0.73, "axial_b_MHz": {"HSE06": -1.08, "DD-PBE0": -1.05, "r²SCAN": -1.18, "PBEsol": -1.22}, "principal_values_in_HSE06_MHz": [-6.61, -3.39, -3.33], "axis_of_b_in_HSE06": "0.90 -0.40 -0.17", "quadrupole_coupling_eQVzz/h_MHz": {"HSE06": 2.25, "DD-PBE0": 2.25, "r²SCAN": 2.14, "PBEsol": 2.1}, "η_in_HSE06": 0.62}, {"nucleus": "²⁷Al", "count": 3, "place_Å": "0.01 2.82 -0.49", "from_the_nearest_atom_with_the_most_spin_Å": 2.86, "neighbours": "6 O at 1.82 to 1.99 Å", "spin_on_each_atom": {"HSE06": -0.001, "DD-PBE0": -0.001, "r²SCAN": -0.001, "PBEsol": -0.001}, "spin_in_its_sphere_in_HSE06": {"s": -0.001, "p": -0.001}, "isotropic_a_MHz": {"HSE06": -4.92, "DD-PBE0": -5.17, "r²SCAN": -4.86, "PBEsol": -4.29}, "axial_b_MHz": {"HSE06": 0.41, "DD-PBE0": 0.41, "r²SCAN": 0.41, "PBEsol": 0.39}, "principal_values_in_HSE06_MHz": [-5.47, -5.19, -4.09], "axis_of_b_in_HSE06": "0.01 0.97 -0.23", "quadrupole_coupling_eQVzz/h_MHz": {"HSE06": -2.53, "DD-PBE0": -2.56, "r²SCAN": -2.42, "PBEsol": -2.42}, "η_in_HSE06": 0.57}, {"nucleus": "²⁷Al", "count": 3, "place_Å": "-2.41 1.38 -2.19", "from_the_nearest_atom_with_the_most_spin_Å": 3.54, "neighbours": "6 O at 1.85 to 1.97 Å", "spin_on_each_atom": {"HSE06": 0.002, "DD-PBE0": 0.002, "r²SCAN": 0.002, "PBEsol": 0.002}, "spin_in_its_sphere_in_HSE06": {"p": 0.001, "d": 0.001}, "isotropic_a_MHz": {"HSE06": 2.98, "DD-PBE0": 2.72, "r²SCAN": 2.86, "PBEsol": 3.84}, "axial_b_MHz": {"HSE06": 0.61, "DD-PBE0": 0.6, "r²SCAN": 0.58, "PBEsol": 0.62}, "principal_values_in_HSE06_MHz": [4.19, 2.51, 2.22], "axis_of_b_in_HSE06": "0.93 0.03 0.38", "quadrupole_coupling_eQVzz/h_MHz": {"HSE06": 2.01, "DD-PBE0": 2.03, "r²SCAN": 1.9, "PBEsol": 1.9}, "η_in_HSE06": 0.94}, {"nucleus": "²⁷Al", "count": 1, "place_Å": "0.00 0.00 -2.73", "from_the_nearest_atom_with_the_most_spin_Å": 2.73, "neighbours": "6 O at 1.83 to 2.02 Å", "spin_on_each_atom": {"HSE06": -0.001, "DD-PBE0": -0.001, "r²SCAN": -0.001, "PBEsol": -0.001}, "spin_in_its_sphere_in_HSE06": {"p": -0.001}, "isotropic_a_MHz": {"HSE06": -2.74, "DD-PBE0": -2.75, "r²SCAN": -3.02, "PBEsol": -3.08}, "axial_b_MHz": {"HSE06": 0.55, "DD-PBE0": 0.55, "r²SCAN": 0.54, "PBEsol": 0.51}, "principal_values_in_HSE06_MHz": [-3.29, -3.29, -1.65], "axis_of_b_in_HSE06": "0.00 0.00 1.00", "quadrupole_coupling_eQVzz/h_MHz": {"HSE06": 4.71, "DD-PBE0": 4.77, "r²SCAN": 4.52, "PBEsol": 4.47}, "η_in_HSE06": 0.0}, {"nucleus": "²⁷Al", "count": 3, "place_Å": "0.00 2.77 2.18", "from_the_nearest_atom_with_the_most_spin_Å": 3.53, "neighbours": "6 O at 1.83 to 1.98 Å", "spin_on_each_atom": {"HSE06": 0.002, "DD-PBE0": 0.002, "r²SCAN": 0.002, "PBEsol": 0.002}, "spin_in_its_sphere_in_HSE06": {"d": 0.001}, "isotropic_a_MHz": {"HSE06": 1.24, "DD-PBE0": 0.98, "r²SCAN": 1.22, "PBEsol": 2.19}, "axial_b_MHz": {"HSE06": 0.77, "DD-PBE0": 0.77, "r²SCAN": 0.74, "PBEsol": 0.75}, "principal_values_in_HSE06_MHz": [2.78, 0.59, 0.34], "axis_of_b_in_HSE06": "-0.40 0.61 0.68", "quadrupole_coupling_eQVzz/h_MHz": {"HSE06": 2.76, "DD-PBE0": 2.8, "r²SCAN": 2.62, "PBEsol": 2.62}, "η_in_HSE06": 0.28}], "agreement_between_methods": {"about": "Each is against HSE06. The overlap is 1 − Σ|s − s′|/Σ(|s| + |s′|) over all atoms, and is 1 where their spins are the same. The counts and the mean are over the shells above that have a principal value of 5 MHz or more in HSE06, and the mean is of the changes' sizes, in the principal value whose axis lies nearest to that of HSE06's largest.", "DD-PBE0": {"overlap_of_the_atoms'_spins": 0.99, "shells_with_the_same_sign_of_a": "5 of 5", "same_strongest_shell": true, "mean_change_in_the_largest_principal_value_percent": 3}, "r²SCAN": {"overlap_of_the_atoms'_spins": 0.99, "shells_with_the_same_sign_of_a": "5 of 5", "same_strongest_shell": true, "mean_change_in_the_largest_principal_value_percent": 5}, "PBEsol": {"overlap_of_the_atoms'_spins": 0.97, "shells_with_the_same_sign_of_a": "5 of 5", "same_strongest_shell": true, "mean_change_in_the_largest_principal_value_percent": 10}}, "host_crystal": {"space_group": "R-3c", "primitive_cell_Å": ["-4.7596 0.0000 0.0000", "2.3798 -4.1219 0.0000", "-2.3798 1.3740 4.3321"], "supercell_matrix": [[-2, -3, -1], [0, 2, -1], [3, 0, -1]], "nearest_image_Å": 12.7}, "run_times": ["a rough start in PBEsol or PBEsol+U, an HSE06 relaxation, and the couplings in HSE06 and then in the three other methods, in VASP (190 atoms): 3,644 s on 16 vCPUs (AMD EPYC)."]}